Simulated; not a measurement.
{"formula": "Fr2Tl3Br5", "space_group": "C2/m", "property": "relaxed structure and formation energy", "method": {"name": "r²SCAN+rVV10", "program": "our DFT code", "known_error": "On compounds with a large volume per atom in our tests, it missed measured formation enthalpies by 0.06 eV per atom and volumes by 1.7% on average."}, "notes": ["A learned potential took the relaxation's first steps, and DFT finished it. No distortion of lower symmetry was looked for, except any that an order of spins or orbitals brings, so the crystal may be unstable against one.", "The values with spin–orbit coupling rest on a further run, with no atom moved. All the others leave it out. In our tests on six compounds, our DFT code and VASP differed by 0.01 eV per atom on average in the coupling's effect on the formation energy.", "The hull is built from a list of measured and predicted phases of these elements, in the same method. Most of those were relaxed by a learned potential and then loosely by DFT, which in a few left the potential's cell as it was.", "A label such as Tl1 counts that element's sites, in the structure's order.", "The formation energy is relative to bcc Fr (a calculated form, as the solid has never been made), hcp Tl and solid Br₂.", "Our list of phases has no other structure of this formula, so none was compared.", "Nearly all the compounds of Fr from which the hull is built are copies of like elements' compounds, so a missing competing phase is likelier than usual.", "Francium has no stable isotope, so this crystal is radioactive.", "Without spin–orbit coupling, the gap in r²SCAN+rVV10 of a halide of Tl or Pb is typically about 10% too narrow.", "With spin–orbit coupling a gap in r²SCAN+rVV10 is usually too narrow, so it needn't be nearer the real one than the gap without."], "structure": {"cell": {"a": 17.574, "b": 4.709, "c": 12.447, "beta": 126.47}, "sites": [["Fr", "4i", 0.1681, 0, 0.7667], ["Tl", "2a", 0, 0, 0], ["Tl", "4i", 0.3862, 0, 0.6286], ["Br", "2d", 0, 0.5, 0.5], ["Br", "4i", 0.203, 0, 0.3045], ["Br", "4i", 0.4085, 0, 0.0821]], "relaxed_in": "r²SCAN+rVV10", "before_relaxation": {"source": "a guess, made by putting other elements into another crystal's structure, with its cell estimated from like compounds, by learned potentials and a fit to DFT's volumes", "space_group": "C2/m", "cell": {"a": 17.528, "b": 4.881, "c": 12.557, "beta": 125.91}, "sites": [["Fr", "4i", 0.1684, 0, 0.7664], ["Tl", "2a", 0, 0, 0], ["Tl", "4i", 0.3845, 0, 0.6284], ["Br", "2d", 0, 0.5, 0.5], ["Br", "4i", 0.2034, 0, 0.3014], ["Br", "4i", 0.4072, 0, 0.0861]]}}, "values": {"formation_energy_eV_per_atom": -1.314, "energy_above_hull_meV_per_atom": 55, "band_gap_eV": 3.04, "gap_is_direct": false, "least_direct_gap_eV": 3.06, "density_g_per_cm3": 5.85, "volume_Å3_per_atom": 41.42, "magnetic_order": "none", "formation_energy_with_spin_orbit_eV_per_atom": -1.265, "band_gap_with_spin_orbit_eV": 2.86, "least_direct_gap_with_spin_orbit_eV": 2.88, "dimensions_of_bonding": 3, "is_polar": false, "nearest_neighbours_Å": {"Tl–Br": 3.2, "Fr–Br": 3.68}, "neighbours": {"Fr": "7 Br at 3.68 to 3.73 Å", "Tl1": "6 Br (2 at 3.32 and 4 at 3.34 Å) [TlBr₆ octahedron]", "Tl2": "5 Br at 3.20 to 3.35 Å", "Br1": "2 Tl at 3.22 Å (180° apart) and 4 Fr at 3.69 Å", "Br2": "4 Tl (2 at 3.20, 1 at 3.32 and 1 at 3.35 Å) and 2 Fr at 3.72 Å", "Br3": "3 Tl (1 at 3.25 and 2 at 3.34 Å) and 3 Fr (1 at 3.68 and 2 at 3.73 Å)"}, "lowest_mixture_of_other_formulas": [{"formula": "TlBr", "space_group": "Pm-3m", "share_of_atoms": 0.6, "formation_energy_eV_per_atom": -0.954, "structure_is_from": "the Materials Project"}, {"formula": "FrBr", "space_group": "Pm-3m", "share_of_atoms": 0.4, "formation_energy_eV_per_atom": -1.992, "structure_is_by_analogy": true}], "energy_above_that_mixture_meV_per_atom": 55}, "notes_on_the_results": {"notes": ["Through its 6 Br, Tl1 shares edges with 6 Tl, and corners with 2 Tl (Tl–Br–Tl 171°). Through its 5 Br, Tl2 shares edges with 4 Tl, and corners with 4 Tl (Tl–Br–Tl 95 to 180°). That count leaves out Fr.", "The relaxed crystal is itself among the listed phases, one built by analogy with a form of Cs₂Tl₃Br₅.", "No moments survive from a start with parallel spins.", "The band gap is indirect, from a point near k = (0.03, 0.26, 0.48) to the zone-boundary point k = (0.5, 0.5, 0). The least direct gap lies at the zone-boundary point k = (0.5, 0.5, 0). Here k is in the reciprocal axes of the conventional cell."]}, "run_times": {"relaxation_and_ground_state": ["The learned potential PET-MAD, first guess at the structure, which DFT may not use (10 atoms): 7 s on 4 vCPUs (AMD EPYC).", "Our DFT code, r²SCAN+rVV10 single point, 2 runs (10 atoms, 24 k-points): 46 s and 1.8 min (spin-polarised) on 4 vCPUs (Intel Xeon).", "Our DFT code, r²SCAN+rVV10 relaxation, 2 runs (10 atoms): 41 s (108 k-points, 2 steps) and 1.9 min (24 k-points, 8 steps) on 16 vCPUs (Intel Xeon).", "Our DFT code, r²SCAN+rVV10 single point with band energies, 3 runs (10 atoms, 24 k-points): from 8 s (bands at 45 k-points) to 27 s (bands at 76 k-points) on 16 vCPUs, summing to 56 s.", "Our DFT code, r²SCAN+rVV10 single point with band energies (10 atoms, 24 k-points, bands at 15 k-points): 48 s on 4 vCPUs (Intel Xeon).", "Our DFT code, r²SCAN+rVV10+SOC single point with band energies, 2 runs (10 atoms, 24 k-points): 73 s (bands at 11 k-points) and 8.1 min (with a search for the band edges over many further k-points) on 16 vCPUs (Intel Xeon).", "Together these used 3.6 vCPU-hours."]}}